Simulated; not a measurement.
{"formula": "Na2AgSb", "space_group": "Cmcm", "property": "effective masses", "method": {"name": "r²SCAN+rVV10 without spin–orbit coupling or phonons, as the bare bands' conductivity masses, averaged over each edge's carriers at 300 K", "program": "The DFT code and BoltzTraP2 26.3.1", "known_error": "In our tests against HSE06 with spin–orbit coupling, r²SCAN's mean masses were 8% off for the electrons of 12 semiconductors and 13% off for the holes of nine, which were mostly too light."}, "notes": ["A carrier's mass is the harmonic mean over directions.", "The distance to the next band is the least at one k-point, among the states within 0.1 eV of the edge.", "Spin–orbit coupling on its heavy atoms can change the masses markedly.", "Coordinates of k are in the reciprocal axes of the conventional cell.", "The remaining notes are on the crystal's structure and ground state.", "Without spin–orbit coupling, a narrow gap in r²SCAN+rVV10 of a compound of Sb, Te, Hg or Tl can be too wide as well as too narrow."], "caution": "The crystal's structure or ground state is in some doubt; see the notes after the results.", "values": {"electron_mass_mₑ": 0.4, "electron_masses_by_direction_mₑ": {"along b": 0.24, "along c": 0.52, "along a": 0.76}, "electron_density_of_states_mass_mₑ": 0.55, "effective_density_of_conduction_states_at_300_K_per_cm3": 1e+19, "conduction_bottom_at": "Γ", "distance_to_the_next_conduction_band_eV": 0.01, "hole_mass_mₑ": 0.54, "hole_masses_by_direction_mₑ": {"along a": 0.39, "along c": 0.45, "along b": 1.3}, "hole_density_of_states_mass_mₑ": 0.57, "effective_density_of_valence_states_at_300_K_per_cm3": 1.1e+19, "valence_top_at": "zone-boundary point k = (1, 0, 0)", "distance_to_the_next_valence_band_eV": 0.22}, "structure": {"cell": {"a": 9.162, "b": 7.866, "c": 5.701}, "sites": [["Na", "8g", 0.1776, 0.3509, 0.25], ["Ag", "4a", 0, 0, 0], ["Sb", "4c", 0, 0.7084, 0.25]], "relaxed_in": "r²SCAN+rVV10", "starting_structure": "a measured one from the Crystallography Open Database"}, "ground_state": {"method": "r²SCAN+rVV10", "program": "dft", "energy_above_hull_meV_per_atom": 0, "magnetic_order": "none"}, "notes_on_the_results": {"notes": ["The remaining notes are on the crystal's structure and ground state.", "Learned potentials relaxed some other structures of this formula and put them higher, and DFT didn't calculate them, so one may still be lower."]}, "run_times": {"this_property": ["r²SCAN+rVV10 single point with band energies (8 atoms, 120 k-points, bands at 58 k-points): 7 s on 4 vCPUs (AMD EPYC).", "r²SCAN+rVV10 single point with band energies, 5 runs (8 atoms, 120 k-points): from 9 s (bands at 249 k-points) to 14 s (bands at 283 k-points) on 16 vCPUs (AMD EPYC), summing to 54 s.", "BoltzTraP2, band interpolation and Boltzmann transport (8 atoms, 4 bands, 804 irreducible k-points): 35 s on 4 vCPUs (AMD EPYC).", "Together these used 17 vCPU-minutes."]}}